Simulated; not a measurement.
{"fragment": "NH3", "formula": "H3N", "face": "Ir(111)", "about": "Part of a network of reactions for the thermal atomic layer deposition of Ir on itself. The slab was cut from the crystal at rev-vdW-DF2's lattice (a = 3.859 Å), and is 11.1 Å thick, with its lowest 67% of atoms held. In rev-vdW-DF2's tests of this slab with Cl, CO and an adatom, a finer k-mesh than the energies' moved an energy of adsorption by up to 0.02 eV (1.0%), a wider cell (where the site was the same) by 0.05 eV (2.3%), and more held layers by 0.06 eV (2.9%), where the percentages are of those energies' mean size.", "method": "Plane-wave PAW DFT. rev-vdW-DF2 made the structures and vibrations, from starts that learned potentials proposed, and r²SCAN+rVV10, optB88-vdW and RPBE are single points on those structures. optB88-vdW is close kin to rev-vdW-DF2, so their agreement shows little, and RPBE has no dispersion, so it binds large fragments too weakly. A star marks what is adsorbed. Each fragment is alone in its cell on a clean face, where a film that grows is crowded and rough. Energies are electronic, with no zero-point energy unless they say so. The slab is Ir96, with its lowest 64 atoms held, in a cell of 1.03 nm² by 27.5 Å, with a dipole correction. Its k-mesh is 2×2 shifted for structures and 3×3 shifted for energies, which are extrapolated from a Gaussian smearing of 0.2 eV. Each energy had a search for lower electronic states. rev-vdW-DF2's also tested for a magnet, and the other methods have spin only where it found one. Free molecules and solids were relaxed in rev-vdW-DF2 too, in cells and meshes of their own, and each method has one cutoff for them and the slab. Atoms count as bonded within 1.22 times the sum of their covalent radii plus 0.1 Å, and hollows of different stacking aren't told apart. Wavenumbers are with the slab held still, so by the reduced mass the stretch of a bond to one of its atoms is too low, by up to about half where that atom is much the lighter.", "search": "The learned potential PET-MAD relaxed 32 starts, which were made by docking it at random sites. It then tried 16 changes to the lowest. Another learned potential relaxed 96 more starts. DFT relaxed 1 of the proposed structures.", "known_errors": ["Against 9 binding energies of H, O and small molecules on Ru, Rh and Ir, derived from measurements, the mean absolute error was 0.33 eV (29% of the mean size) in rev-vdW-DF2, 0.49 (43%) in r²SCAN+rVV10, 0.33 (29%) in optB88-vdW and 0.29 (25%) in RPBE. In rev-vdW-DF2, all of them were too strong. RPBE's error is mostly that of NH₃ and two alkanes, which it binds too weakly or not at all. In rev-vdW-DF2, 7 differences between them of over 0.2 eV (0.61 on average) were 25% off, and 100% had the right sign. So rev-vdW-DF2 missed our pass mark (0.2 eV and 25%, with differences under 50% off and 85% right in sign). Trends between faces are barely tested. No measured case had a halogen, a precursor or a large ligand, or was on Mo or a compound.", "A random 75 early fragments were searched again, about three times as hard and from another seed. In rev-vdW-DF2 that found a state over 0.1 eV lower (3% of a mean formation energy) in 6 of them, by at most 0.8 eV. The larger ones among them had had about 50 to 65 starts on PET-MAD, where later ones have 112."], "adsorption_energy_eV": {"reaction": "NH3(g) → NH3*", "rev-vdW-DF2": -1.3, "r²SCAN+rVV10": -1.48, "optB88-vdW": -1.28, "RPBE": -0.74, "range": "0.74 eV, 62% of their mean size (0.20 eV without RPBE)", "signs": "agree"}, "desorption": {"about": "Whole, by detailed balance with an ideal gas, assuming that every collision sticks with no barrier, on 15 sites a nm². It may react sooner. The adsorbate's atoms vibrate harmonically on a rigid slab, with imaginary modes and those under 50 cm⁻¹ raised to that, which understates the entropy of what is loosely bound.", "°C": [200, 300, 400], "rev-vdW-DF2_zero_point_change_on_adsorbing_eV": 0.12, "free_energy_of_adsorption_at_10_Pa_eV": {"rev-vdW-DF2": [-0.14, 0.08, 0.3], "r²SCAN+rVV10": [-0.31, -0.09, 0.13], "optB88-vdW": [-0.11, 0.11, 0.33], "RPBE": [0.43, 0.65, 0.87]}, "log10_rate_constant_per_s": {"rev-vdW-DF2": [2.8, 4.9, 6.4], "r²SCAN+rVV10": [1.0, 3.4, 5.2], "optB88-vdW": [3.1, 5.2, 6.7], "RPBE": [8.8, 9.9, 10.7], "range": [7.8, 6.5, 5.5], "range_without_RPBE": [2.1, 1.8, 1.5]}}, "in_rev-vdW-DF2": {"bonded": "N to 1 Ir", "bonds_to_the_slab_Å": {"N1–Ir(s)": [2.15]}, "own_bonds_Å": {"N1–H2": 1.03, "N1–H3": 1.02, "N1–H4": 1.03}, "bader_charge_e": 0.22, "bader_charges_e": {"N1": -0.97, "H2": 0.4, "H3": 0.4, "H4": 0.4}, "work_function_eV": {"clean": 5.75, "with_it": 4.73}, "d_band_centre_of_the_bonded_atoms_when_clean_eV": -2.13, "largest_move_of_a_slab_atom_Å": 0.09, "wavenumbers_cm-1": "54 130 132 392 693 694 1186 1574 1576 3309 3424 3427", "structure_Å": "N1 0.00 0.00 2.23; H2 0.65 0.71 2.58; H3 -0.94 0.21 2.58; H4 0.29 -0.92 2.58; Ir(s) 0.00 0.00 0.09"}, "run_times": ["a search for a fragment's poses with the learned potential PET-MAD (100 atoms): 77 s on 16 vCPUs (AMD EPYC).", "relaxations with a learned potential, and not DFT (100 atoms): 8 s on one shared H100.", "rev-vdW-DF2 relaxation of a slab, 2 runs (96 to 100 atoms): 58 to 72 s each on 16 vCPUs (AMD EPYC).", "rev-vdW-DF2 single point on a slab, with a search for lower electronic states, 3 runs (96 to 100 atoms): 30 to 457 s each on 16 vCPUs (AMD EPYC).", "r²SCAN+rVV10 single point on a slab, with a search for lower electronic states, 2 runs (96 to 100 atoms): 206 to 262 s each on 16 vCPUs (AMD EPYC).", "optB88-vdW single point on a slab, with a search for lower electronic states, 2 runs (96 to 100 atoms): 52 to 59 s each on 16 vCPUs (AMD EPYC).", "RPBE single point on a slab, with a search for lower electronic states, 2 runs (96 to 100 atoms): 39 to 70 s each on 16 vCPUs (AMD EPYC).", "rev-vdW-DF2 force constants of an adsorbate by finite differences in the DFT code (100 atoms): 523 s on 16 vCPUs (AMD EPYC)."]}